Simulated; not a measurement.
{"formula": "Mg5Ag3", "space_group": "I4/mmm", "property": "optical response and colour of a metal", "method": {"name": "r²SCAN", "program": "dft", "known_error": "In our tests on 21 metals, its reflectance near 633 nm missed the measured one by 4 percentage points in the median, but by 19 to 28 in copper, TiN and AuAl₂, and in an earlier test by 38 in VN."}, "notes": ["The spectrum is that of independent particles, without local fields or spin–orbit coupling. The free electrons' damping isn't calculated, but taken as 0.1 eV. The transitions between bands are smeared by 0.1 eV, and their lifetimes, which would smooth peaks and dips, are left out.", "A reflectance is a flat surface's at normal incidence, and the colour is that of its mirror reflection in daylight. They and ε are means over polarisations. The film is free-standing and has that mean ε, and the sunlight is AM1.5G. The sphere is far smaller than the wavelength, and a value for a range is a mean over photon energy.", "r²SCAN puts the filled d bands of Ag too high, so any transitions from them begin too low, in a true metal by some tenths of an eV.", "The lowest plasmon is taken as the first energy at which ε₁ rises through zero with an ε₂ under 2, or under 5 if that zero is sharp. The strongest peak of energy loss can lie far higher. Over 8 eV ε₁ often grazes zero, so the plasmon can be many eV wide, and another zero could have counted. Its energy hasn't been tested against measurement."], "values": {"unscreened_plasma_energy_of_free_electrons_eV": 7.36, "least_unscreened_plasma_energy_over_polarisations_eV": 6.83, "polarisation_of_plasmon_and_onset": "across c", "lowest_plasmon_eV": 8.93, "interband_onset_eV": null, "reflectance_percent": {"450 nm": 80, "550 nm": 81, "633 nm": 79, "650 nm": 77}, "permittivity_at_633_nm": {"ε1": -28, "ε2": 27}, "interband_ε2": {"0.5 eV": 49, "0.75 eV": 18, "1 eV": 11, "1.25 eV": 11, "1.5 eV": 28, "2 eV": 23, "3 eV": 6.1, "5 eV": 1.4}, "plasmonic_quality_−ε1/ε2_at_633_nm": 1.0, "colour_CIELAB": {"L*": 92, "a*": -2, "b*": 1, "C*": 2}, "sunlight_absorbed_by_an_opaque_piece_percent": 21, "daylight_through_a_10_nm_film_percent": 19, "width_of_hyperbolic_range_eV": 0.0, "absorption_of_a_small_sphere_in_water_um2_per_um3": {"400 to 700 nm": 10, "700 to 1350 nm": 4.0}, "mean_interband_ε2_from_800_to_2500_nm": 19}, "structure": {"cell": {"a": 4.709, "c": 13.597}, "sites": [["Mg", "2a", 0, 0, 0], ["Mg", "8g", 0, 0.5, 0.132], ["Ag", "2b", 0, 0, 0.5], ["Ag", "4e", 0, 0, 0.2469]], "relaxed_in": "r²SCAN", "starting_structure": "a calculated one from the Alexandria database"}, "ground_state": {"method": "r²SCAN", "program": "dft", "energy_above_hull_meV_per_atom": 21, "magnetic_order": "none"}, "notes_on_the_results": {"notes": ["The free electrons' plasma energy is 7.36 eV (7.6 across c and 6.8 along c). The plasmon is given for light polarised across c, where the crystal conducts best. With the transitions between bands, the lowest plasmon lies at 8.93 eV, where that polarisation's ε₁ rises through zero and ε₂, with the free electrons' part, is 1.1.", "Up to 8 eV, the mean ε₂ of the transitions between bands has a local peak of 37 at 1.7 eV. For light polarised across c, the ε₂ of the transitions between bands is already over 1 at 0.3 eV, the lowest energy that is looked at, so no onset is given. A clear window, in which it stays under 1 just above the plasmon, is looked for only where the plasmon lies under 5 eV.", "Between 0.5 and 5 eV, a small sphere of it in water absorbs with its most prominent peak at 4.80 eV, where its cross-section for each volume is 357 μm² per μm³ and ε is −3.5 + 1.3i. The sphere's plasmon needs ε₁ near −3.5 and a small ε₂.", "The remaining notes are on the crystal's structure and ground state.", "The crystal's relaxation began in space group Fmmm with 8 atoms in the primitive cell, and ended within 0.03 Å of the higher symmetry of space group I4/mmm."]}, "run_times": {"this_property": ["r²SCAN single point with independent-particle optics (8 atoms, 400 k-points, 200-point k-mesh for the optics, 100 bands, k·p interpolation between the k-points): 49 s on 4 vCPUs (AMD EPYC)."]}}